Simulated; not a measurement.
{"formula": "In2GaSe4", "space_group": "I-42m", "property": "relaxed structure and formation energy", "method": {"name": "r²SCAN+rVV10", "program": "dft"}, "notes": ["The hull is built from a list of measured and predicted phases of these elements, in the same method. Most of those were relaxed by a learned potential and then loosely by DFT, which in a few left the potential's cell as it was.", "The states at the Fermi level are averaged over about 0.1 eV.", "The formation energy is relative to fcc In, α-Ga and trigonal Se.", "Our list of phases has no other structure of this formula, so none was compared."], "values": {"formation_energy_eV_per_atom": -0.576, "energy_above_hull_meV_per_atom": 107, "cohesive_energy_eV_per_atom": 3.31, "band_gap_eV": 0.0, "states_at_fermi_level_per_eV_per_atom": 0.33, "unenhanced_sommerfeld_coefficient_mJ_per_K2_per_mol_of_atoms": 0.77, "density_g_per_cm3": 5.12, "volume_Å3_per_atom": 28.5, "magnetic_order": "none", "dimensions_of_bonding": 3, "is_polar": false, "nearest_neighbours_Å": {"Ga–Se": 2.41, "In–Se": 2.68}, "neighbours": {"In": "4 Se at 2.68 Å [InSe₄ tetrahedron, angles 106 to 118°]", "Ga": "4 Se at 2.41 Å [GaSe₄, with angles of 99 and 132°]", "Se": "1 Ga at 2.41 Å and 2 In at 2.68 Å"}, "lowest_mixture_of_other_formulas": [{"formula": "InGaSe3", "space_group": "P6_1", "share_of_atoms": 0.714, "formation_energy_eV_per_atom": -0.694, "structure_is_from": "the Materials Project"}, {"formula": "InSe", "space_group": "R3m", "share_of_atoms": 0.286, "formation_energy_eV_per_atom": -0.654, "structure_is_from": "the Materials Project"}], "energy_above_that_mixture_meV_per_atom": 107}, "structure": {"cell": {"a": 6.488, "c": 9.48}, "sites": [["In", "4d", 0, 0.5, 0.25], ["Ga", "2a", 0, 0, 0], ["Se", "8i", 0.2404, 0.2404, 0.1032]], "relaxed_in": "r²SCAN+rVV10", "before_relaxation": {"source": "a calculated one from the Alexandria database", "space_group": "I-42m", "cell": {"a": 6.418, "c": 10.567}, "sites": [["In", "4d", 0, 0.5, 0.25], ["Ga", "2a", 0, 0, 0], ["Se", "8i", 0.2393, 0.2393, 0.1074]]}}, "notes_on_the_results": {"notes": ["DFT reaches this structure both by itself and after a learned potential has taken the relaxation's first steps. No distortion of lower symmetry was looked for, except any that an order of spins or orbitals brings, so the crystal may be unstable against one.", "Through its 4 Se, In shares corners with 4 In (In–Se–In 117°) and 4 Ga. Through its 4 Se, Ga shares corners with 8 In.", "No moments survive from a start with parallel spins."], "on_the_method": {"known_error": "On compounds with a large volume per atom in our tests, it missed measured formation enthalpies by 0.06 eV per atom and volumes by 1.7% on average. Its competing phases and elements may have used any of our builds. Put on one zero, their energies agreed within 0.13 meV per atom in nine of ten, but about one magnetic run in fifty ended in another state."}}, "run_times": {"relaxation_and_ground_state": ["The learned potential PET-MAD, first guess at the structure, which DFT may not use (7 atoms): 13 s on 4 vCPUs (AMD EPYC).", "r²SCAN+rVV10 single point, 5 runs (7 atoms): from 10 s (200 k-points, light settings) to 17 s (200 k-points, spin-polarised, light settings) on 4 vCPUs (AMD EPYC), summing to 71 s.", "r²SCAN+rVV10 relaxation, 2 runs (7 atoms, 200 k-points): 9 s (2 steps) and 13 s (8 steps) on 16 vCPUs (AMD EPYC).", "r²SCAN+rVV10 relaxation, 2 runs (7 atoms, 75 k-points): 9 s (2 steps) and 15 s (7 steps) on 4 vCPUs (AMD EPYC).", "r²SCAN+rVV10 single point with band energies (7 atoms, 6×6×6 k-mesh, bands at 106 k-points): 9 s on 16 vCPUs (AMD EPYC).", "Together these used 15 vCPU-minutes."]}}